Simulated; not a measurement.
{"formula": "KLiTlBi", "space_group": "R3m", "property": "band gap", "method": {"name": "HSE06, without phonons or spin–orbit coupling, but for the values that name the coupling", "program": "dft", "known_error": "In our tests on 27 semiconductors to which it gave under 1 eV, HSE06 missed the measured gap by 0.2 eV on average."}, "notes": ["HSE06's band edges were sought on its k-mesh, at points where the ground state's bands lie at or near their edges, and where its own levels pointed to a narrower gap. So a place that symmetry doesn't fix is usually taken from those bands, and is only rough.", "The change that spin–orbit coupling makes to the gap is from HSE06 made self-consistent with it.", "In our tests on 16 gaps under 4 eV, HSE06 with the coupling was 0.2 eV narrower than measured on average, and it can be 1 eV narrower in an ionic crystal.", "Coordinates of k are in the reciprocal axes of the conventional cell."], "caution": "Some of these results are doubtful; see the notes after them.", "structure": {"cell": {"a": 4.833, "c": 19.383}, "sites": [["K", "3a", 0, 0, 0], ["Li", "3a", 0, 0, 0.2009], ["Tl", "3a", 0, 0, 0.7847], ["Bi", "3a", 0, 0, 0.5409]], "relaxed_in": "r²SCAN+rVV10", "starting_structure": "a calculated one from the Alexandria database"}, "values": {"band_gap_eV": 0.29, "gap_type": "indirect", "valence_top_at": "near k = (0.08, 0.08, 1.5)", "conduction_bottom_at": "near k = (0, 0.31, 0.39)", "least_direct_gap_eV": 1.22, "least_direct_gap_at": "near k = (0, 0.11, 1.4)", "band_gap_with_spin_orbit_eV": 0.0}, "ground_state": {"method": "r²SCAN+rVV10", "program": "dft", "energy_above_hull_meV_per_atom": 27, "band_gap_eV": 0.22, "band_gap_with_spin_orbit_eV": 0.0, "magnetic_order": "none"}, "notes_on_the_results": {"notes": ["With the coupling, any gap is under 0.05 eV.", "The remaining notes are on the crystal's structure and ground state.", "Spin–orbit coupling takes the ground state's density of states at the Fermi level from 0.00 to 0.06 per eV per atom."]}, "run_times": {"this_property": ["HSE06 single point with band energies (4 atoms, 196 k-points, bands at 4 k-points): 25 s on 16 vCPUs (Intel Xeon).", "HSE06+SOC single point with band energies (4 atoms, 196 k-points, bands at 3 k-points): 4.6 min on 16 vCPUs (Intel Xeon).", "Together these used 81 vCPU-minutes."]}}